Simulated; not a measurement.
{"formula": "RbAg2Br2Cl", "space_group": "P2_1/m", "property": "spin–orbit splittings at the band edges", "method": {"name": "r²SCAN with spin–orbit coupling", "program": "dft", "known_error": "In our tests on 11 semiconductors with no atom heavier than tellurium, r²SCAN's split-off energies were typically 5% under the measured ones (in Carrier and Wei, arXiv:cond-mat/0403409), while its gaps are usually too narrow, and its spin splittings have had only one test against measurement (Sakano et al., arXiv:1205.3005)."}, "notes": ["The bands, and so the gap, were made self-consistent with spin–orbit coupling, with no atom moved.", "The crystal has an inversion, which with time reversal keeps every level twofold, so no band's spins are split.", "Coordinates of k are in the reciprocal axes of the conventional cell.", "The remaining notes are on the crystal's structure and ground state.", "r²SCAN+rVV10 puts Cu's and Ag's filled d levels too high, so such a compound's gap is typically 1 to 2 eV too narrow, and can close."], "structure": {"cell": {"a": 7.54, "b": 5.822, "c": 8.255, "beta": 107.24}, "sites": [["Rb", "2e", 0.132, 0.25, 0.3291], ["Ag", "4f", 0.4042, 0.002, 0.8225], ["Br", "2e", 0.6207, 0.25, 0.4492], ["Br", "2e", 0.7275, 0.25, 0.9368], ["Cl", "2e", 0.1029, 0.25, 0.7264]], "relaxed_in": "r²SCAN+rVV10", "starting_structure": "a calculated one, made by putting other elements into a structure from the Materials Project or the Crystallography Open Database and relaxing it with the learned potential PET-OMat"}, "values": {"r²SCAN_gap_without_the_coupling_eV": 2.19, "r²SCAN_gap_with_the_coupling_eV": 2.16, "valence_top_at": "near k = (0.5, 0.17, 0)", "conduction_bottom_at": "Γ", "valence_spin_splitting_meV": 0, "valence_spin_splitting_coefficient_α_eV_Å": 0, "conduction_spin_splitting_meV": 0, "conduction_spin_splitting_coefficient_α_eV_Å": 0}, "ground_state": {"method": "r²SCAN+rVV10", "program": "dft", "energy_above_hull_meV_per_atom": 47, "magnetic_order": "none"}, "notes_on_the_results": {"notes": ["Without the coupling, neither edge is a threefold level that lies clear of the other bands, so no split-off energy is given."]}, "run_times": {"this_property": ["r²SCAN single point, 2 runs (12 atoms): 10 s (24 k-points) and 11 s (120 k-points) on 4 vCPUs.", "r²SCAN single point with band energies (12 atoms, 24 k-points, bands at 85 k-points): 9 s on 16 vCPUs (Intel Xeon).", "r²SCAN single point with band energies (12 atoms, 24 k-points, bands at 28 k-points): 11 s on 4 vCPUs (AMD EPYC).", "r²SCAN+SOC single point with band energies (12 atoms, 24 k-points, with a search for the band edges over many further k-points): 13 s on 16 vCPUs (Intel Xeon).", "Together these used 8.0 vCPU-minutes."]}}